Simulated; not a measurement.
{"formula": "Cs2Pd2RhS4", "space_group": "Fmmm", "property": "relaxed structure and formation energy", "method": {"name": "r²SCAN+rVV10", "program": "dft"}, "notes": ["A learned potential took the relaxation's first steps, and DFT finished it. No distortion of lower symmetry was looked for, except any that an order of spins or orbitals brings, so the crystal may be unstable against one.", "The hull is built from a list of measured and predicted phases of these elements, in the same method. Most of those were relaxed by a learned potential and then loosely by DFT, which in a few left the potential's cell as it was.", "In our tests the cohesive energies of 22 transition metals missed by 0.4 eV per atom on average, and a compound carries its elements' errors in proportion.", "The formation energy is relative to bcc Cs, fcc Pd (ferromagnetic in r²SCAN+rVV10, unlike the real metal; the moments lower that metal by about 10 meV per Pd atom), fcc Rh and orthorhombic S₈.", "Our list of phases has no other structure of this formula, so none was compared.", "The calculation leaves out spin–orbit coupling, which is strong on Rh, and can change or remove the moments, and with them the order and any gap.", "r²SCAN+rVV10 can choose the wrong magnetic order, or give one to a crystal that really has none."], "caution": "Some of these results are doubtful; see the notes after them.", "structure": {"cell": {"a": 6.28, "b": 10.417, "c": 14.181}, "sites": [["Cs", "8i", 0, 0, 0.3372], ["Pd", "8e", 0.25, 0.25, 0], ["Rh", "4a", 0, 0, 0], ["S", "16m", 0, 0.1687, 0.1087]], "relaxed_in": "r²SCAN+rVV10", "before_relaxation": {"source": "a calculated one from the Open Quantum Materials Database", "space_group": "Fmmm", "cell": {"a": 6.381, "b": 10.434, "c": 14.858}, "sites": [["Cs", "8i", 0, 0, 0.3398], ["Pd", "8e", 0.25, 0.25, 0], ["Rh", "4a", 0, 0, 0], ["S", "16m", 0, 0.1694, 0.1042]]}}, "values": {"formation_energy_eV_per_atom": -0.85, "energy_above_hull_meV_per_atom": 32, "cohesive_energy_eV_per_atom": 4.03, "band_gap_eV": 0.07, "gap_is_direct": false, "least_direct_gap_eV": 0.16, "density_g_per_cm3": 5.08, "volume_Å3_per_atom": 25.77, "magnetic_order": "ferromagnetic", "kind_of_order_is_decided_in_this_method": false, "net_moment_μB_per_formula_unit": 1.0, "dimensions_of_bonding": 3, "is_polar": false, "nearest_neighbours_Å": {"Rh–S": 2.34, "Pd–S": 2.36, "Cs–S": 3.54}, "neighbours": {"Cs": "8 S (2 at 3.54, 4 at 3.68 and 2 at 3.69 Å)", "Pd": "4 S at 2.36 Å and 2 Rh at 3.04 Å [PdS₄ square, angles 82 to 98°]", "Rh": "4 S at 2.34 Å and 4 Pd at 3.04 Å [RhS₄ square, angles 83 to 97°]", "S": "1 Rh at 2.34 Å, 2 Pd at 2.36 Å and 4 Cs (1 at 3.54, 2 at 3.68 and 1 at 3.69 Å)"}, "shortest_distances_of_other_pairs_Å": {"Pd–Pd": 3.14, "Cs–Pd": 3.82, "Cs–Rh": 3.9, "Cs–Cs": 4.0}, "lowest_mixture_of_other_formulas": [{"formula": "Cs2Pd3S4", "space_group": "Fmmm", "share_of_atoms": 0.667, "formation_energy_eV_per_atom": -0.896, "structure_is_from": "the Materials Project"}, {"formula": "Cs2Rh3S4", "space_group": "Fmmm", "share_of_atoms": 0.333, "formation_energy_eV_per_atom": -0.853, "structure_is_from": "Alexandria"}], "energy_above_that_mixture_meV_per_atom": 32}, "notes_on_the_results": {"notes": ["Another state ties with parallel spins, which are shown by convention.", "Through its 4 S, Pd shares edges with 2 Pd and 2 Rh. Through its 4 S, Rh shares edges with 4 Pd. That count leaves out Cs.", "The magnetic order is undecided, since the lowest states are too close to rank with confidence.", "The band gap is indirect, from the zone-boundary point k = (0, 0, 1) to the zone-boundary point k = (0, 1, 1). Both edges of the gap belong to the minority spin. The least direct gap within one spin lies at the zone-boundary point k = (0, 0, 1). Here k is in the reciprocal axes of the conventional cell.", "Calculated moments can open a gap as narrow as this crystal's in one that is really a metal, as r²SCAN's do in TaSe₂, though a real gap may also be wider."], "on_the_method": {"known_error": "On compounds with a large volume per atom in our tests, it missed measured formation enthalpies by 0.06 eV per atom and volumes by 1.7% on average. Its competing phases and elements may have used any of our builds. Put on one zero, their energies agreed within 0.13 meV per atom in nine of ten, but about one magnetic run in fifty ended in another state."}}, "run_times": {"relaxation_and_ground_state": ["The learned potential PET-MAD, first guess at the structure, which DFT may not use (9 atoms): 17 s on 4 vCPUs (AMD EPYC).", "r²SCAN+rVV10 single point, 3 runs (9 atoms): from 13 s (45 k-points, spin-polarised) to 22 s (144 k-points, spin-polarised, light settings) on 4 vCPUs (Intel Xeon), summing to 48 s.", "r²SCAN+rVV10 single point, 9 runs (spin-polarised): from 9 s (9 atoms, 384 k-points) to 39 s (36 atoms, 36 k-points, light settings) on 16 vCPUs, summing to 3.1 min.", "r²SCAN+rVV10 relaxation (9 atoms, 189 k-points, spin-polarised, 6 steps): 31 s on 16 vCPUs (Intel Xeon).", "r²SCAN+rVV10 single point with band energies, 2 runs (9 atoms, 384 k-points, spin-polarised): 23 s (bands at 8 k-points) and 39 s (bands at 178 k-points) on 16 vCPUs (Intel Xeon).", "Together these used 80 vCPU-minutes."]}}